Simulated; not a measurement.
{"formula": "Mg5AuIn", "space_group": "P4/mmm", "property": "orbital make-up of the electronic states", "method": {"name": "r²SCAN, with Löwdin's projections of the states", "program": "our DFT code", "known_error": "In our tests on 61 crystals, our DFT code and VASP agreed within 0.05 eV on a centre and 1 point on a share nine times in ten, but another choice of orbitals often changes a share by 10 to 60% of itself, and typically moves a centre by 0.1 eV, or by 0.3 for an early metal's d and 0.7 for a metal's p."}, "notes": ["Our DFT code projects the states on free atoms' orbitals, made orthogonal by Löwdin's method, and our own script averages over energy, so counts and shares are approximate.", "A shell's centre is the mean energy of the middle 80% of its filled states, over all its element's atoms, and its marks are the means around their 10% and 90% points. Its count includes its share of the bonds, so a formally empty shell has one too.", "Energies are from the Fermi level, and states are counted down to −12 eV, or −17 for In 5s and In 5p. A shell may have gaps between its marks, so its centre is a mean and needn't be a level. Weight in a distant band can pull a mark far out, and the centre too.", "Densities of states are of both spins, and are converged to about 5%, except beside narrow peaks and in dips. Those at the Fermi level are averaged over about 0.1 eV, so beside a steep edge they take in its tail.", "These states are calculated without spin–orbit coupling, which would split Au 5d and In 5p."], "caution": "Some of these results are doubtful; see the notes after them.", "structure": {"cell": {"a": 4.611, "c": 7.126}, "sites": [["Mg", "1a", 0, 0, 0], ["Mg", "4i", 0, 0.5, 0.2904], ["Au", "1b", 0, 0, 0.5], ["In", "1c", 0.5, 0.5, 0]], "relaxed_in": "r²SCAN", "starting_structure": "a calculated one from the Alexandria database"}, "values": {"filled_shells": {"Au 5d": {"electrons_per_atom": 9.8, "centre_eV": -5.34, "lower_mark_eV": -5.6, "upper_mark_eV": -5.0}, "In 5s": {"electrons_per_atom": 1.7, "centre_eV": -5.65, "lower_mark_eV": -7.7, "upper_mark_eV": -2.1}, "In 5p": {"electrons_per_atom": 3.9, "centre_eV": -2.24, "lower_mark_eV": -4.9, "upper_mark_eV": -0.5}}, "states_at_the_fermi_level_per_eV_per_atom": 0.31, "mean_states_per_eV_per_atom_in_ranges_from_the_fermi_level": {"−1.5 to 0 eV": 0.37, "−0.3 to 0 eV": 0.32, "0 to 0.3 eV": 0.3, "0 to 1.5 eV": 0.29}, "shares_at_the_fermi_level_percent": {"In 5p": 30, "In 5s": 2, "Au 5d": 1, "the rest": 67}, "states_at_the_fermi_level_per_eV_per_atom_of_its_element": {"Au 5d": 0.025, "In 5s": 0.046, "In 5p": 0.65}}, "ground_state": {"method": "r²SCAN", "program": "our DFT code", "energy_above_hull_meV_per_atom": 1, "magnetic_order": "none"}, "notes_on_the_results": {"notes": ["Within 1.5 eV of the Fermi level the density of states, per eV and atom and averaged over about 0.1 eV, is highest (0.42) at −1.35 eV. Within 1.5 eV of the Fermi level it is lowest (0.25) at +0.75 eV.", "The rest of the states lies in shells that aren't named, such as most elements' outer s, or in no orbital, as between the atoms. At the Fermi level it is so large that the named shells are a poor description. Most metals' empty p shells aren't projected on, so their neighbours' counts and shares take in part of that weight."]}, "run_times": {"this_property": ["Our DFT code, r²SCAN single point with density of states (7 atoms, 320 k-points, 1,764-point k-mesh for the density of states): 24 s on 4 vCPUs (AMD EPYC)."]}}